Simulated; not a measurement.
{"formula": "AmSiBO5", "space_group": "P3_1", "property": "effective masses", "method": {"name": "r²SCAN without spin–orbit coupling or phonons, as the bare bands' conductivity masses, averaged over each edge's carriers at 300 K", "program": "The DFT code and BoltzTraP2 26.3.1"}, "notes": ["A carrier's mass is the harmonic mean over directions.", "The distance to the next band is the least at one k-point, among the states within 0.1 eV of the edge.", "A density-of-states mass is that of one band with both spins which would hold as many carriers.", "The moments are held in their order, which a real crystal may have lost at 300 K. Another order, even of nearly the same energy, can halve or double a heavy mass.", "Values are capped at 50 mₑ. A heavier mass is only rough, and the interpolation's noise can make it far too light.", "In reality an actinide's 5f bands are much changed by spin–orbit coupling and by correlation, which are left out, so the figures for any edge that is made of them are only a rough guide.", "Coordinates of k are in the reciprocal axes of the conventional cell.", "The remaining notes are on the crystal's structure and ground state.", "Nearly all the compounds of Am from which the hull is built are copies of like elements' compounds, so a missing competing phase is likelier than usual.", "A partly filled 5f shell has several states in r²SCAN, and a calculation can end in one that is up to 0.1 eV per atom above the lowest, with another gap and another ranking of the magnetic orders. In our tests against measurement, r²SCAN bound trivalent americium too weakly, by about 0.8 eV for each Am atom, and tetravalent by 0.4. So it can make americium divalent where it really isn't.", "The ground state's moments on americium are the spins alone, without the orbital moments that spin–orbit coupling brings. In trivalent americium, the usual kind, the orbital moment cancels the spin, so americium may really have no moment.", "r²SCAN puts the filled 5f levels of americium too high and the empty ones too low, so the real gap may be much wider than r²SCAN's, as it was by 1.5 to 2 eV in our tests of three dioxides.", "With spin–orbit coupling a gap in r²SCAN is usually too narrow, so it needn't be nearer the real one than the gap without.", "r²SCAN can choose the wrong magnetic order, or give one to a crystal that really has none."], "caution": "Some of these results are doubtful; see the notes after them.", "structure": {"cell": {"a": 6.776, "c": 6.696}, "sites": [["Am", "3a", 0.0022, 0.4084, 0], ["Si", "3a", 0.0011, 0.4198, 0.4962], ["B", "3a", 0.1161, 0.1026, 0.3537], ["O", "3a", 0.0581, 0.0039, 0.551], ["O", "3a", 0.1405, 0.3354, 0.3475], ["O", "3a", 0.1532, 0.6067, 0.6612], ["O", "3a", 0.3524, 0.1575, 0.3032], ["O", "3a", 0.524, 0.3838, 0.6701]], "relaxed_in": "r²SCAN", "starting_structure": "a guess, made by putting other elements into another crystal's structure, with its cell estimated from like compounds, by learned potentials and a fit to DFT's volumes"}, "values": {"electron_mass_mₑ": "over 50", "electron_masses_by_direction_mₑ": {"in the ab plane": "over 50", "along c": "over 50"}, "electron_density_of_states_mass_mₑ": 19, "effective_density_of_conduction_states_at_300_K_per_cm3": 2e+21, "conduction_bottom_at": "A", "distance_to_the_next_conduction_band_of_its_spin_eV": 0.0, "distance_to_the_conduction_bottom_of_the_other_spin_eV": 2.32, "hole_mass_mₑ": "over 50", "hole_masses_by_direction_mₑ": {"in the ab plane": "over 50", "along c": 22}, "hole_density_of_states_mass_mₑ": 19, "effective_density_of_valence_states_at_300_K_per_cm3": 2e+21, "valence_top_at": "near k = (0, 0, 0.11)", "distance_to_the_next_valence_band_of_its_spin_eV": 0.0, "distance_to_the_valence_top_of_the_other_spin_eV": 1.7}, "ground_state": {"method": "r²SCAN", "program": "dft", "energy_above_hull_meV_per_atom": 0, "magnetic_order": "ferromagnetic"}, "notes_on_the_results": {"notes": ["Electrons, whose edge lies at A: 54 mₑ in the ab plane and 64 along c, with a harmonic mean of 57. Their density-of-states mass, that of one band with both spins which would hold as many carriers as all their valleys do, is 18.7 mₑ. At the edge's own wavevector, the next band of its spin lies 0.06 eV higher. Among the states within 0.1 eV of the edge, that vertical distance falls to zero. The other spin's edge lies about 2.32 eV higher.", "Holes, whose edge lies at a point near k = (0, 0, 0.11): 150 mₑ in the ab plane and 22.4 along c, with a harmonic mean of 51. Their density-of-states mass, that of one band with both spins which would hold as many carriers as all their valleys do, is 18.8 mₑ. At the edge's own wavevector, the next band of its spin lies 0.02 eV lower. Among the states within 0.1 eV of the edge, that vertical distance falls to zero. The other spin's edge lies about 1.70 eV lower.", "The gap of these bands, 0.70 eV, is well under HSE06's, 3.43, so their edges may be other states than the real ones, or have other shapes.", "The remaining notes are on the crystal's structure and ground state.", "One compound that might be among its lowest competing phases, Am₃Si₂O₇(BO₃) (structure by analogy, space group Pbca, with 128 atoms in its primitive cell), went uncalculated, so the energy above the hull may be too low."], "on_the_method": {"known_error": "We have no test on magnets or on bands as narrow as its electrons' and holes', whose masses depend strongly on the functional, and whose real carriers often hop as small polarons."}}, "run_times": {"this_property": ["r²SCAN single point with band energies, 6 runs (24 atoms, 180 k-points, spin-polarised): from 72 s (bands at 36 k-points) to 5.7 min (bands at 320 k-points) on 16 vCPUs (Intel Xeon), summing to 19 min.", "BoltzTraP2, band interpolation and Boltzmann transport (24 atoms, 15 bands, 116 irreducible k-points): 6 s on 4 vCPUs (AMD EPYC).", "Together these used 5.1 vCPU-hours."]}}